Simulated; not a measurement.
{"formula": "Ni3Al2B2", "space_group": "Cmmm", "property": "plasma frequency and Fermi velocity", "method": {"name": "r²SCAN", "program": "The DFT code and BoltzTraP2 26.3.1", "known_error": "In our tests on 28 metals, its plasma frequencies missed the measured ones by 13% in the median and were mostly too high, most of all in the magnets Fe and FeSn, at 1.7 and 2.6 times the measured."}, "notes": ["BoltzTraP2 interpolated the bands from 495 irreducible k-points. The sums over the Fermi surface are at 300 K, without spin–orbit coupling. The plasma frequency is Drude's, unscreened. All electrons are taken to have one mean free path λ, which isn't calculated. Correlations that make electrons heavier are left out."], "structure": {"cell": {"a": 2.937, "b": 16.781, "c": 2.809}, "sites": [["Ni", "2a", 0, 0, 0], ["Ni", "4i", 0, 0.1806, 0], ["Al", "4j", 0, 0.4165, 0.5], ["B", "4j", 0, 0.2778, 0.5]], "relaxed_in": "r²SCAN", "starting_structure": "a calculated one from the Alexandria database"}, "values": {"plasma_frequency_eV": 4.91, "rms_fermi_velocity_1e5_m_per_s": 5.99, "resistivity_times_mean_free_path_1e-16_ohm_m2": 12.8, "lowest_plasma_frequency_eV": 4.4, "highest_plasma_frequency_eV": 5.26, "resistivity_times_mean_free_path_along_best_axis_1e-16_ohm_m2": 11.4, "resistivity_times_mean_free_path_along_worst_axis_1e-16_ohm_m2": 15.8}, "ground_state": {"method": "r²SCAN", "program": "dft", "energy_above_hull_meV_per_atom": 82, "magnetic_order": "none"}, "notes_on_the_results": {"notes": ["The plasma frequency is 5.26 eV along a, 5.02 along c and 4.40 along b, with a root mean square of 4.91. On their own k-mesh, these sums have 0.25 states per eV and atom at the Fermi level.", "The resistivity times λ is 11.4 × 10⁻¹⁶ Ω m² along a, 11.9 along c and 15.8 along b, with a harmonic mean of 12.8."]}, "run_times": {"this_property": ["r²SCAN single point with band energies, 2 runs (7 atoms, 630 k-points): 13 s (bands at 192 k-points) and 29 s (bands at 320 k-points) on 4 vCPUs (Intel Xeon).", "r²SCAN single point with band energies (7 atoms, 630 k-points, bands at 495 k-points): 7 s on 16 vCPUs (Intel Xeon).", "BoltzTraP2, band interpolation and Boltzmann transport, 2 runs (7 atoms, 3 bands): 7 s (192 irreducible k-points) and 9 s (495 irreducible k-points) on 4 vCPUs (AMD EPYC).", "Together these used 5.7 vCPU-minutes."]}}